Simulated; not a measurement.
{"material": "amorphous Si₅₀La₃₉P₁₁ oxide", "nominal_atomic_percent": {"La": 13.64, "O": 65.03, "P": 3.85, "Si": 17.48}, "how_its_cells_were_made": "The learned potential PET-MAD-S 1.6 cooled 6 melts of about 103 atoms (starting temperature 3700 to 4100 K) at 81 to 91 K/ps, with its pressure corrected to DFT's, to 45% of their starting temperature, and then to 300 K in a few ps. VASP, in r²SCAN+rVV10 without spin, then relaxed each glass's atoms and volume at 0 K. Springs kept the hot anions from pairing. So fast a quench leaves more disorder than a real glass has, and the composition may really crystallise or unmix.", "cells": 6, "density": {"method": "The volume that VASP's r²SCAN+rVV10 gave after the learned potential's quench.", "known_error": "It was 4% from the measured density (root mean square) in 45 oxide glasses and dense films.", "g_per_cm3": 4.17}, "thermal_conductivity": {"method": "Calculated by the harmonic theory of Allen and Feldman, in r²SCAN+rVV10 without spin, by our plane-wave PAW DFT code. That relaxed each cell's atoms again at its volume, to 0.003 eV/Å, and found its force constants by perturbation theory, at 500 eV and Γ. They were interpolated to 4×4×4 wavevectors, with the long-ranged forces of the Born charges. A mode's diffusivity sums its couplings to the others by the heat flux, and we gave that sum's delta function a Gaussian's standard deviation of 1.2 meV, which is four spacings of the lower half of the modes. The modes have Bose–Einstein statistics, and the structure is frozen at every temperature. Anharmonicity, the long free paths of sound waves, any electrons' heat and a film's interfaces are left out.", "known_error": "It usually reads low, and it failed its check on films. For about 55 bulk oxide glasses at room temperature, it gave a median 0.8 of the measured value, and 0.65 to 1.1 for eight in ten. About a quarter of those were measured as diffusivities, which we multiplied by our own heat capacities. For 19 oxide and nitride films the median was 0.8 too, but that range was 0.5 to 1.6, and it predicted the changes between one laboratory's films no better than assuming none. In–Zn and In–Ga–Zn oxides read 0.45 to 0.75, and no oxide of Hf or Zr could be checked. Other temperatures are nearly unchecked, and the cold values can be much lower still, as Si₃N₄'s was at 100 K.", "numerical_tests": "In tests on three to fourteen oxide cells each, other k-points, a higher cutoff or HSE06 moved the value at 300 K by under 2%. Twice the atoms moved Al₂O₃'s by 2%, and SiO₂'s by −1 ± 8%. VASP's force constants, with our own sum, agreed within 3% in two cells.", "cautions": ["Some of these results are doubtful; see the notes after them."], "at_300_k_w_per_m_k": 0.582, "its_standard_error_over_the_cells": 0.008, "by_cell_at_300_k_w_per_m_k": {"1": 0.579, "2": 0.544, "3": 0.597, "4": 0.584, "5": 0.591, "6": 0.6}, "thermal_diffusivity_at_300_k_mm2_per_s": 0.295, "by_temperature_w_per_m_k": {"100 K": 0.342, "150 K": 0.438, "200 K": 0.502, "250 K": 0.548, "300 K": 0.582, "400 K": 0.63, "500 K": 0.661, "600 K": 0.681}, "notes_on_the_results": {"cautions": ["In cell 5, some interpolated modes away from Γ are imaginary, and are left out."]}}, "minimum_thermal_conductivity": {"method": "Cahill and Pohl's formula, for comparison, with the speeds of sound from Voigt's averages of VASP's r²SCAN+rVV10 elastic constants. For those a learned potential proposed how the ions follow a strain.", "known_error": "For about 75 oxides and nitrides, the value at 300 K was a median 1.0 times the measured one, and 0.7 to 1.6 for eight in ten. Such cells' Young's moduli average about a fifth under the measured ones, so the speeds are probably a tenth low.", "longitudinal_and_transverse_speeds_km_per_s": [4.79, 2.6], "at_300_k_w_per_m_k": 0.86, "at_high_temperature_w_per_m_k": 0.95}, "thermodynamics": {"method": "Our harmonic sums over the same r²SCAN+rVV10 modes of our DFT code, at constant volume.", "known_error": "They weren't checked against measurements. They leave out anharmonicity, expansion, the glass transition and the configurational entropy.", "heat_capacity_j_per_g_k": {"100 K": 0.208, "150 K": 0.3, "200 K": 0.371, "250 K": 0.428, "300 K": 0.474, "400 K": 0.541, "500 K": 0.586, "600 K": 0.615}, "vibrational_entropy_at_300_k_j_per_k_and_mole_of_atoms": 18.5, "zero_point_energy_mev_per_atom": 86.2}, "vibrations": {"method": "Our sums over the same harmonic r²SCAN+rVV10 modes and Allen–Feldman diffusivities of our DFT code, with the cells pooled. A participation ratio is 1 where all atoms share a mode's energy equally.", "known_error": "They weren't checked against measurements. In four cells of various glasses, VASP's wavenumbers agreed within about 5 cm⁻¹ (root mean square). So small a cell describes the lowest band poorly, and overstates a localised mode's participation ratio.", "columns": ["per cent of the modes", "their mean diffusivity in mm²/s", "per cent of the conductivity at 300 K", "their mean participation ratio at Γ", "per cent of the infrared intensity at Γ, by the Born charges of every cell"], "by_wavenumber_per_cm": {"0 to 100": [10.1, 0.56, 28.2, 0.22, 1.1], "100 to 200": [17.6, 0.366, 31.1, 0.37, 7.3], "200 to 300": [13.7, 0.242, 15.0, 0.37, 6.4], "300 to 400": [10.8, 0.205, 8.8, 0.33, 5.2], "400 to 500": [11.2, 0.228, 8.8, 0.37, 10.5], "500 to 600": [8.2, 0.165, 4.1, 0.3, 5.4], "600 to 700": [3.0, 0.056, 0.4, 0.16, 1.8], "700 to 800": [3.6, 0.064, 0.4, 0.15, 2.9], "800 to 900": [3.7, 0.056, 0.3, 0.08, 9.9], "900 to 1000": [7.9, 0.138, 1.2, 0.17, 23.2], "1000 to 1100": [7.2, 0.199, 1.2, 0.17, 18.4], "1100 to 1200": [2.9, 0.2, 0.4, 0.08, 7.3], "1200 to 1300": [0.2, 0.061, 0.0, 0.03, 0.6]}}, "dielectric_response": {"method": "Perturbation theory in r²SCAN+rVV10 by our DFT code, on a shifted 2×2×2 mesh, with the ions' part from the harmonic modes at Γ. One soft mode can dominate that part in a cell, so these are medians over every cell.", "known_error": "These weren't themselves checked against measurements. In 356 oxide cells both constants were a median 2% above those of a method in VASP, whose static constant erred by about 25% against measured oxides. That one was 1.6 to 1.8 times too high for five of nine films with much La or Zr, and only 0.4 to 0.6 of the four highest measured constants, those of Nb₂O₅, SrTa₂O₆, LaLuO₃ and a bismuth borate.", "electronic_dielectric_constant": 3.03, "static_dielectric_constant": 12.1, "mean_born_charges_e": {"La": 4.03, "O": -1.92, "P": 3.57, "Si": 3.24}}, "run_times": ["r²SCAN+rVV10 relaxation, perturbation theory with a field and Allen–Feldman sums in our DFT code, 6 runs (103 atoms): 543 to 590 s each on 16 vCPUs (AMD EPYC)."]}